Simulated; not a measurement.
{"formula": "Si2Se3S", "space_group": "Cm", "property": "lattice thermal conductivity", "of": {"temperature_K": 300}, "method": {"name": "the phonons' Boltzmann equation by relaxation times, with three-phonon and isotope scattering, and wave-like tunnelling between branches, on forces from r²SCAN+rVV10", "program": "The DFT code and phono3py 4.13, with our own scripts for the force constants", "known_error": "In our tests near 300 K, some in PBEsol, crystals that were too anharmonic for this method or had imaginary modes came out at 0.3 to 4 times the measured value."}, "notes": ["Se and S are ordered here on sites with like surroundings, over which a real sample may mix them at random. The conductivity is the ordered model's. Scattering by disorder is left out, so the disordered alloy's may be several times lower, above all where it mixes unlike masses.", "An element's sites are numbered in the order in which the structure lists them.", "Wavevectors q are in the reciprocal axes of the conventional cell.", "The remaining notes are on the crystal's structure and ground state.", "The gap in r²SCAN+rVV10 is typically 20 to 30% too narrow, by our tests."], "caution": "Some of these results are doubtful; see the notes after them.", "structure": {"cell": {"a": 11.293, "b": 5.759, "c": 5.856, "beta": 121.02}, "sites": [["Si", "4b", 0, 0.2467, 0], ["Se", "2a", 0.1249, 0, 0.3472], ["Se", "2a", 0.3727, 0, 0.0863], ["Se", "2a", 0.6225, 0, 0.9012], ["S", "2a", 0.8865, 0, 0.6876]], "relaxed_in": "r²SCAN+rVV10", "starting_structure": "a calculated one from the Open Quantum Materials Database"}, "values": {"conductivity_W_per_m_K": null}, "ground_state": {"method": "r²SCAN+rVV10", "program": "dft", "energy_above_hull_meV_per_atom": 17, "magnetic_order": "none"}, "notes_on_the_results": {"notes": ["The conductivity isn't settled, since the fitted force constants give imaginary phonons, among them a long sound wave of 2i cm⁻¹ at q = (0, 1/13, 0) (in the Brillouin zone of Cm), moving the atoms mostly along c, with 73% of its kinetic energy on Se (24% on Se2 and 24% on Se3) and 17% on Si, which may be the fit's error or a real instability.", "With the imaginary modes simply left out, phono3py gives 4.5 W/(m K) at 300 K, as a mean over directions, with principal values from 0.72 to 12. That is by relaxation times and tunnelling, and without four-phonon scattering. It may be far off, and counts as no value. In our test in DFT, five real crystals with modes of up to 110i cm⁻¹ came out at 0.3 to 1.9 times their measured conductivities.", "In its harmonic spectrum, by frozen waves, a mode at Γ or on the zone's boundary is too soft, beside the calculation's noise, to be sure of its frequency or that it's real."]}, "run_times": {"this_property": ["Drawing of randomly displaced supercells: 2 s on 4 vCPUs (Intel Xeon).", "r²SCAN+rVV10 single point, 146 runs: from 5 s (24 atoms, 12 k-points) to 15 s (30 atoms, 12 k-points) on 16 vCPUs, summing to 23 min.", "r²SCAN+rVV10 single point, 102 runs: from 10 s (18 atoms, 12 k-points) to 19 s (30 atoms, 6 k-points) on 4 vCPUs (AMD EPYC), summing to 24 min.", "r²SCAN DFPT permittivity and Born charges with their ground state (6 atoms, 120 k-points, further k-points of its own for the field's response): 11 s on 16 vCPUs (AMD EPYC).", "phono3py, harmonic phonons, after a fit of force constants to given forces (6 atoms, 2,002 q-points): 45 s on 16 vCPUs (Intel Xeon).", "phono3py, phonon Boltzmann transport by relaxation times with three-phonon scattering, after a fit of force constants to given forces (6 atoms, 2,002 q-points): 3.1 min on 16 vCPUs (Intel Xeon).", "Together these used 9.0 vCPU-hours."]}}